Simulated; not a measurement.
{"formula": "Cs2IrBrCl5", "space_group": "I4mm", "property": "Bader charges", "method": {"name": "r²SCAN+rVV10, with Bader's analysis of the density", "program": "our DFT code", "known_error": "In our tests on over 100 crystals, our DFT code's and VASP's mean charges of an element differed by 0.01 e in the median, and by about 0.3 e at most, in perchlorates, where our DFT code's match a calculation with all the electrons."}, "notes": ["A Bader charge is not an oxidation state: in a salt it's usually smaller, and in an alloy it also counts how the atoms share the space.", "Our own script averages the atoms' charges, and gives any maximum of the density on a bond between two like atoms of a non-metal or metalloid to those atoms.", "The values leave out spin–orbit coupling.", "The remaining notes are on the crystal's structure and ground state.", "Without a U, the gap in r²SCAN+rVV10 of a compound with moments on an open d shell can be several times too narrow.", "The magnetic orders were compared without spin–orbit coupling, which is strong on Ir, and can change which is lowest.", "r²SCAN+rVV10 can choose the wrong magnetic order, or give one to a crystal that really has none."], "caution": "The crystal's structure or ground state is in some doubt; see the notes after the results.", "values": {"mean_charges_e": {"Cs": 0.87, "Ir": 1.19, "Br": -0.39, "Cl": -0.51}, "mean_basin_volumes_Å3": {"Cs": 34.8, "Ir": 14.3, "Br": 33.0, "Cl": 29.3}}, "structure": {"cell": {"a": 7.3, "c": 9.933}, "sites": [["Cs", "4b", 0, 0.5, 0], ["Ir", "2a", 0, 0, 0.2494], ["Br", "2a", 0, 0, 0.001], ["Cl", "2a", 0, 0, 0.4848], ["Cl", "8c", 0.2266, 0.2266, 0.2498]], "relaxed_in": "r²SCAN+rVV10", "starting_structure": "a calculated one from the Alexandria database"}, "ground_state": {"method": "r²SCAN+rVV10", "program": "our DFT code", "energy_above_hull_meV_per_atom": null, "magnetic_order": "antiferromagnetic", "kind_of_order_is_decided_in_this_method": false}, "notes_on_the_results": {"notes": ["The remaining notes are on the crystal's structure and ground state.", "The magnetic order is undecided, since the lowest states are too close to rank with confidence.", "In its magnetic order, a distortion strains the crystal by up to 0.4%, which is averaged out in the structure that is given."]}, "run_times": {"this_property": ["Our DFT code, r²SCAN+rVV10 single point with Bader charges (18 atoms, 128 k-points, spin-polarised): 62 s on 16 vCPUs (Intel Xeon)."]}}